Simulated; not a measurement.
{"formula": "Ca2TiVO6", "space_group": "P2_1/m", "property": "altermagnetism and spin splitting", "method": {"name": "r²SCAN+U (U = 1.4 eV on Ti and 1 eV on V)", "program": "dft", "known_error": "Its classing of a given order agreed with a second analysis for all 137 antiferromagnets in our tests, and r²SCAN overstated the largest splitting by 40% in the one metal that we set against photoemission (Yang et al., arXiv:2405.12575)."}, "notes": ["These values belong to the calculated collinear order, which may well not be the real one, and another order would have others.", "In the calculated order, spins are opposed in all of the V–V pairs at 3.81 Å and in none at 5.32 Å. The real crystal's pattern can be another.", "The remaining notes are on the crystal's structure and ground state.", "r²SCAN+U can choose the wrong magnetic order, or give one to a crystal that really has none.", "A U can give moments to a compound with one d electron that really has none, as it does the metal SrVO₃, and VO₂, whose ions really pair."], "caution": "Some of these results are doubtful; see the notes after them.", "structure": {"cell": {"a": 5.316, "b": 7.618, "c": 5.424, "beta": 90.95}, "sites": [["Ca", "2e", 0.0092, 0.25, 0.5408], ["Ca", "2e", 0.4949, 0.25, 0.0423], ["Ti", "2a", 0, 0, 0], ["V", "2d", 0.5, 0, 0.5], ["O", "2e", 0.5736, 0.25, 0.4828], ["O", "2e", 0.9264, 0.25, 0.9787], ["O", "4f", 0.2167, 0.04, 0.2948], ["O", "4f", 0.2884, 0.0372, 0.7915]], "relaxed_in": "r²SCAN+U (U = 1.4 eV on Ti and 1 eV on V)", "starting_structure": "a calculated one from the Open Quantum Materials Database"}, "values": {"is_altermagnet": true, "largest_spin_moment_within_a_sphere_μB": 0.76, "wave_type": "d", "mean_splitting_in_the_top_1_eV_of_filled_states_eV": 0.004, "mean_splitting_in_the_bottom_1_eV_of_empty_states_eV": 0.005, "largest_splitting_in_those_filled_states_eV": 0.02, "is_clearly_below_other_sorts_of_order": false, "best_other_order_less_best_altermagnet_meV_per_magnetic_atom": -0.1}, "ground_state": {"method": "r²SCAN+U", "program": "dft", "energy_above_hull_meV_per_atom": 10, "magnetic_order": "antiferromagnetic"}, "notes_on_the_results": {"notes": ["It is an altermagnet, of d-wave type. No translation or inversion takes one spin's atoms to the other's, but a twofold screw rotation does. So the two spins' bands are split, with a sign that changes across two surfaces through Γ. Of the orders that were searched, the best that isn't an altermagnet lies within 1 meV per V of it, which is too close to rank. That compares the best order of each sort on the structure and k-points of the search's rougher runs, and so leaves out what each gains by relaxing. An order that alternates from cell to cell is no altermagnet. For each of the 7 distinct ways to double the cell, the one that is most like this order was also run, with no atom moved from this order's own relaxed structure. The lowest of those, which alternates across the (001) planes, lies within 1 meV per V of it, which is too close to rank. The energy that is given for the best other order counts the lowest of the doubled cells too.", "The splittings leave out spin–orbit coupling, and are between each band and the same band of the other spin at its k-point. A mean splitting is over a mesh of 1,009 k-points that is skewed to keep off the planes where symmetry allows no splitting. The largest splitting found in the top 1 eV of the filled states is 0.020 eV, between −0.14 and −0.12 eV from the valence top, at a point near k = (0.29, 0.2, 0). Bands are paired in order of energy, which understates a splitting where they cross. Here k is in the reciprocal axes of the conventional cell."]}, "run_times": {"this_property": ["r²SCAN+U single point with band energies (20 atoms, 200 k-points, bands at 504 k-points, spin-polarised): 69 s on 16 vCPUs (AMD EPYC).", "r²SCAN+U single point, 8 runs (spin-polarised): from 18 s (20 atoms, 96 k-points) to 60 s (40 atoms, 48 k-points) on 16 vCPUs (AMD EPYC), summing to 5.2 min.", "Together these used 1.7 vCPU-hours."]}}